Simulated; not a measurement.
{"material": "amorphous Al₂O₃", "defect": "interstitial B", "method": "These results are calculated by density functional theory, in the hybrid HSE06 unless a key names another functional. The film is modelled by 6 periodic cells, with no surface, which were chosen from 8 for a low energy and a wide gap. First the learned potential PET-MAD-S 1.6 quenched them from the melt at about 60 K/ps, with springs to keep hot anions from pairing. r²SCAN then aged each by keeping whichever of over 100 local disturbances lowered it, and r²SCAN+rVV10 relaxed it to zero stress. Plain r²SCAN then relaxed its atoms once more. Each site is a random hollow of a cell. The film only relaxes about the defect, and isn't melted or annealed with it, so an impurity that was there during growth may be bonded otherwise. The search can move the defect by a bond or more, and to another place at each charge. Our plane-wave PAW DFT code relaxed each charge at fixed volume and spin, first in r²SCAN (500 eV) from distorted starts and from the neighbouring charges' structures, and then in HSE06 (450 eV) from the best of those, at the k-point (¼, ¼, ¼), with Γ too for the band edges. Spin–orbit coupling and zero-point motion are left out. Charged cells have Kumagai and Oba's correction, and vertical levels that of Gake et al., both in our own code, with the film's dielectric constants from perturbation theory in r²SCAN, at Γ in one to three of its cells. A carrier that is trapped away from the defect gets a point charge of its own, even in a neutral cell. Where such a neutral has one pair and no spin, the defect's point charge is shifted by the dipole of the ions' moves. With a distant carrier the correction is rough, and can be off by more than the error stated below.", "known_error": "In our tests, mostly on vacancies, H and main-group guests in oxides and nitrides, a site's thermodynamic level in HSE06 moved by 0.05 eV in VASP at the same structures (root mean square), by 0.2 in a cell four times as large, and by 0.2 with 60% more starts, which moved a mean of six sites by 0.1. Most hardly moved, and a few by 1 eV or more. Those starts moved HSE06's vertical levels by 0.4 eV, and formation energies in both HSE06 and r²SCAN by 0.2, apart from two sites in Si₃N₄. Where we compared them, HSE06's gaps of such cells lay from about 1.5 eV under measured ones (SiO₂ and AlN) to about 1 over (Nb₂O₅), so whether a level near an edge is in a real film's gap isn't settled.", "check_against_measurements": "In HSE06, eleven vertical levels in amorphous oxides were 0.9 eV from measured absorption, photoemission and detrapping energies (root mean square), which misses our bar of 0.6, though an absorption also has the attraction that these leave out. The error in a change was 1.2 eV, against 2.1 for predicting none. HSE06's thermodynamic levels in two silicate glasses failed against redox potentials in melts: under 80% of pairs were in order, and changes were worse than predicting none. A melt compensates each charge and these cells don't, and the errors follow the defect's charge, by about 1 eV for each unit.", "definitions": "A level is the Fermi level at which two relaxed charges are equal in energy, whatever barrier lies between them. A vertical level keeps the atoms of its first charge, and has no attraction between electron and hole. Each method's edges are its own highest filled and lowest empty levels of the same cell with nothing added. They can be tail states, and they and the film's own traps can lie on the miscoordinated atoms that a fast quench leaves. U is the level at which a charge gains an electron less that at which it loses one. It is given only at sites where every carrier is on or beside the defect, and the spin on the B changes in both steps with no bond between anions made or broken, so its mean needn't be the difference of the mean levels. A carrier counts as spread if under about half of it lies in a sphere of 15 atoms' volume. So small a cell can't hold a shallow, hydrogen-like state. A state with no unpaired electron is spin-restricted. Each method has its own state of each charge, which is the lowest that it found before any correction, except that one with a spread carrier has to be 0.7 eV lower to count, and one with a carrier trapped elsewhere 0.5 eV. Charges that weren't tried can be lower, as the film itself can trap further carriers. A bond is any contact within 0.45 Å of the covalent radii's sum that no third atom bridges at over 80°. But two cations, or two anions, that have two N or O neighbours in common count as bonded only if they share a filled orbital near the gap. Formation energies have the Fermi level at the method's own valence edge, and exchange atoms with α-rhombohedral B. They leave out what the glass itself gained, where undoing the defect shows a gain. If the B held all the change, its formal valence would be the charge. An atom's spin or share is that in its Voronoi cell. Where a state lists contacts between the film's cations, two that have an N or O neighbour in common appear only if they share a filled orbital near the gap. A real bond can be missing from that list.", "charges_tried": ["+3", "+2", "+1"], "site": "4 of 6", "place_angstrom": [10.36, 5.07, 1.77], "the_host_cells_atoms_by_number_of_bonds_in_r2scan": {"Al": {"4": 21, "5": 19, "6": 4}, "O": {"2": 3, "3": 55, "4": 8}}, "structure_before_relaxing_made_from_the_r2scan_host": {"lattice_angstrom": [[10.424, -0.027, -0.093], [-0.027, 10.313, 0.183], [-0.093, 0.183, 10.787]], "positions_angstrom": {"Al1": [9.85, 7.89, 7.23], "Al2": [8.38, 10.27, 3.46], "Al3": [8.18, 6.14, 5.24], "Al4": [0.93, 5.05, 7.98], "Al5": [5.69, 5.9, 3.45], "Al6": [1.79, 2.8, 6.66], "Al7": [2.08, 7.62, 9.2], "Al8": [0.08, 8.21, 1.06], "Al9": [9.79, 3.28, 1.02], "Al10": [8.71, 2.98, 4.95], "Al11": [10.12, 2.55, 9.22], "Al12": [8.47, 6.77, 2.45], "Al13": [10.08, 0.54, 0.66], "Al14": [3.24, 4.98, 10.33], "Al15": [7.33, 9.26, 1.21], "Al16": [2.07, 2.69, 1.3], "Al17": [3.7, 8.1, 3.71], "Al18": [0.57, 10.31, 8.27], "Al19": [4.55, 8.71, 7.82], "Al20": [1.11, 3.77, 4.0], "Al21": [7.0, 4.53, 1.14], "Al22": [7.27, 2.22, 7.83], "Al23": [0.56, 6.94, 4.16], "Al24": [3.09, 0.66, 7.78], "Al25": [1.94, 8.87, 6.0], "Al26": [5.42, 0.74, 9.89], "Al27": [2.8, 9.81, 0.2], "Al28": [8.32, 0.25, 6.35], "Al29": [4.83, 7.76, 10.85], "Al30": [5.78, 5.76, 9.36], "Al31": [1.36, 9.85, 2.83], "Al32": [8.49, 5.01, 8.98], "Al33": [4.83, 2.98, 2.82], "Al34": [5.96, 4.3, 5.68], "Al35": [7.58, 2.14, 2.01], "Al36": [8.29, 9.9, 9.42], "Al37": [4.92, 10.07, 2.38], "Al38": [0.58, 5.84, 0.12], "Al39": [6.44, 8.54, 5.09], "Al40": [7.16, 7.53, 7.83], "Al41": [3.32, 6.19, 6.44], "Al42": [2.79, 5.4, 2.52], "Al43": [4.75, 3.17, 8.2], "Al44": [2.83, 1.24, 3.98], "O45": [5.56, 4.17, 3.92], "O46": [1.97, 10.01, 4.57], "O47": [4.52, 1.31, 3.33], "O48": [7.72, 4.46, 5.35], "O49": [6.88, 5.97, 2.14], "O50": [10.33, 3.52, 5.09], "O51": [4.58, 10.24, 8.76], "O52": [5.96, 8.41, 6.79], "O53": [3.22, 9.2, 2.4], "O54": [8.24, 1.85, 3.64], "O55": [3.39, 2.39, 7.51], "O56": [9.81, 0.73, 9.14], "O57": [4.82, 5.53, 5.99], "O58": [9.09, 9.28, 0.43], "O59": [5.7, 8.5, 1.32], "O60": [8.51, 8.28, 8.72], "O61": [3.24, 8.37, 10.4], "O62": [0.69, 3.5, 2.28], "O63": [7.19, 5.14, 10.3], "O64": [3.4, 7.29, 7.88], "O65": [0.7, 7.7, 10.39], "O66": [2.95, 3.34, 10.73], "O67": [8.33, 1.98, 6.3], "O68": [3.35, 9.64, 6.79], "O69": [8.52, 3.22, 8.68], "O70": [0.81, 8.07, 2.81], "O71": [9.85, 5.92, 7.98], "O72": [3.28, 3.71, 2.51], "O73": [7.43, 0.41, 7.87], "O74": [9.67, 6.57, 1.18], "O75": [8.33, 7.39, 6.39], "O76": [7.07, 5.76, 8.03], "O77": [0.75, 3.31, 8.11], "O78": [4.43, 4.73, 8.86], "O79": [4.77, 5.8, 0.14], "O80": [2.07, 4.93, 6.65], "O81": [6.86, 10.19, 10.44], "O82": [9.73, 9.74, 6.96], "O83": [2.08, 0.24, 9.22], "O84": [9.32, 6.28, 3.92], "O85": [8.41, 3.87, 1.92], "O86": [2.13, 5.55, 0.95], "O87": [8.74, 1.76, 0.73], "O88": [8.11, 8.49, 2.66], "O89": [1.13, 9.77, 0.95], "O90": [5.97, 3.09, 6.9], "O91": [7.7, 9.79, 5.05], "O92": [1.84, 5.76, 9.33], "O93": [1.09, 8.53, 7.98], "O94": [2.3, 2.68, 4.87], "O95": [6.9, 0.36, 2.12], "O96": [0.58, 2.12, 0.19], "O97": [2.08, 1.26, 2.37], "O98": [9.89, 4.59, 10.34], "O99": [0.5, 7.74, 5.73], "O100": [5.18, 9.02, 3.98], "O101": [2.96, 7.53, 5.2], "O102": [1.43, 1.04, 6.93], "O103": [5.89, 2.27, 9.2], "O104": [5.72, 7.63, 9.23], "O105": [1.58, 5.5, 3.81], "O106": [10.02, 0.15, 2.51], "O107": [4.37, 0.39, 0.47], "O108": [6.69, 6.85, 4.54], "O109": [6.06, 3.04, 1.57], "O110": [4.11, 6.49, 2.99], "B111": [10.36, 5.07, 1.77]}}, "gap_in_hse06_ev": 5.44, "gap_in_r2scan_ev": 4.34, "levels": [{"charges": "+3/+2", "above_valence_edge_in_hse06_ev": null, "below_conduction_edge_in_hse06_ev": null, "above_valence_edge_in_r2scan_ev": 3.67, "notes_on_hse06": ["Here there is no value, as our model of point charges can't reliably place the carriers of charge +2."]}, {"charges": "+2/+1", "above_valence_edge_in_hse06_ev": null, "below_conduction_edge_in_hse06_ev": null, "above_valence_edge_in_r2scan_ev": 1.35, "notes_on_hse06": ["Here there is no value, as our model of point charges can't reliably place the carriers of charge +2."]}, {"charges": "+3/+1", "above_valence_edge_in_hse06_ev": 3.37, "below_conduction_edge_in_hse06_ev": 2.07, "above_valence_edge_in_r2scan_ev": 2.51}], "vertical_levels": [{"from_charge": "+1", "to_charge": "+2", "above_valence_edge_in_hse06_ev": -0.02, "below_conduction_edge_in_hse06_ev": 5.46, "notes_on_hse06": ["Here it lies within the valence band."]}], "states_in_hse06": [{"charge": "+3", "unpaired_electrons": 0, "lowest_of_the_charges_tried_at_fermi_levels": "unknown, as one charge has no reliable energy", "formation_energy_in_r2scan_ev": -5.56, "correction_included_in_hse06_ev": 1.9, "bonds_of_the_added_B": "O at 1.35, O at 1.37, O at 1.39 Å", "unpaired_electrons_tried_in_either_method": [0], "starts": {"HSE06": 2, "r²SCAN": 15}, "largest_force_ev_per_angstrom": 0.011, "relaxed_positions_of_atoms_that_moved_over_0.15_angstrom": {"Al1": [9.84, 8.19, 6.97], "Al2": [8.36, 10.42, 3.48], "Al3": [9.06, 5.55, 5.75], "Al4": [0.95, 4.84, 7.92], "Al5": [5.26, 5.97, 3.99], "Al6": [1.89, 2.49, 6.69], "Al10": [8.38, 3.09, 4.85], "Al12": [7.96, 7.14, 3.41], "Al17": [3.5, 8.33, 3.7], "Al19": [4.64, 8.56, 7.89], "Al20": [0.92, 3.87, 4.03], "Al21": [6.57, 4.81, 1.22], "Al24": [3.23, 0.47, 7.85], "Al25": [2.0, 9.07, 6.0], "Al27": [2.84, 9.69, 0.31], "Al32": [8.53, 4.8, 9.02], "Al33": [4.83, 3.14, 2.55], "Al34": [6.21, 4.81, 6.44], "Al35": [7.39, 2.02, 1.81], "Al38": [0.73, 5.75, 0.01], "Al39": [6.25, 8.77, 5.07], "Al40": [7.3, 7.48, 7.68], "Al43": [4.69, 3.11, 8.38], "Al44": [2.86, 1.39, 3.87], "O45": [5.76, 4.64, 2.98], "O46": [2.2, 10.02, 4.44], "O47": [4.54, 1.52, 3.21], "O48": [7.56, 4.62, 5.36], "O49": [7.59, 6.34, 1.83], "O50": [9.94, 3.96, 5.0], "O51": [4.67, 10.09, 8.81], "O53": [3.19, 9.26, 2.21], "O54": [8.1, 2.04, 3.46], "O55": [3.44, 2.24, 7.57], "O57": [4.78, 5.54, 5.68], "O67": [8.14, 2.09, 6.23], "O68": [3.51, 9.53, 6.82], "O69": [8.51, 3.06, 8.74], "O71": [9.68, 5.32, 7.59], "O72": [3.2, 3.77, 2.63], "O74": [9.9, 6.3, 1.21], "O75": [8.5, 7.19, 6.35], "O76": [6.89, 5.7, 7.86], "O77": [0.81, 3.07, 8.03], "O79": [5.02, 5.71, 0.33], "O82": [9.72, 9.95, 6.96], "O83": [2.15, 0.1, 9.25], "O84": [9.35, 6.35, 4.1], "O85": [8.54, 4.32, 1.66], "O88": [8.17, 8.73, 2.85], "O90": [5.93, 3.27, 7.11], "O91": [7.62, 9.93, 5.08], "O94": [1.99, 2.62, 4.89], "O98": [9.96, 4.56, 10.2], "O99": [0.48, 8.07, 5.59], "O100": [4.98, 9.26, 4.0], "O102": [1.59, 0.72, 6.86], "O108": [6.51, 7.13, 4.35], "O109": [6.09, 3.03, 1.28], "O110": [3.92, 6.66, 3.08], "B111": [8.77, 5.66, 1.56]}}, {"charge": "+2", "unpaired_electrons": 1, "carriers": "some trapped elsewhere in the film", "lowest_of_the_charges_tried_at_fermi_levels": "unknown, as one charge has no reliable energy", "formation_energy_in_r2scan_ev": -1.88, "bonds_of_the_added_B": "O at 1.35, O at 1.37, O at 1.39 Å", "atoms_with_most_spin": [{"atom": "Al3", "spin": 0.21, "from_the_added_atom_angstrom": 4.2, "bonds": "O at 1.86, O at 1.86, O at 1.88, O at 1.97, O at 2.01 Å"}, {"atom": "Al4", "spin": 0.15, "from_the_added_atom_angstrom": 5.4, "bonds": "O at 1.78, O at 1.80, O at 1.82, O at 1.84 Å"}], "other_minima": [{"uncorrected_energy_over_this_in_hse06_ev": 0.58, "unpaired_electrons": 1, "carriers": "on or beside the defect"}], "unpaired_electrons_tried_in_either_method": [1], "starts": {"HSE06": 2, "r²SCAN": 25}, "largest_force_ev_per_angstrom": 0.023, "relaxed_positions_of_atoms_that_moved_over_0.15_angstrom": {"Al1": [9.88, 8.23, 6.89], "Al2": [8.38, 10.42, 3.5], "Al3": [9.19, 5.58, 5.78], "Al4": [0.88, 4.9, 7.8], "Al5": [5.25, 6.01, 3.96], "Al6": [1.96, 2.63, 6.69], "Al10": [8.39, 3.11, 4.87], "Al12": [8.01, 7.14, 3.44], "Al17": [3.42, 8.36, 3.72], "Al19": [4.62, 8.54, 7.89], "Al20": [0.94, 3.86, 4.03], "Al21": [6.56, 4.84, 1.23], "Al23": [0.64, 7.11, 4.24], "Al24": [3.23, 0.48, 7.83], "Al25": [1.96, 9.17, 6.0], "Al28": [8.23, 0.39, 6.38], "Al32": [8.51, 4.75, 9.1], "Al33": [4.83, 3.16, 2.55], "Al34": [6.23, 4.86, 6.42], "Al35": [7.38, 2.01, 1.83], "Al38": [0.71, 5.75, -0.03], "Al39": [6.25, 8.78, 5.07], "Al40": [7.33, 7.49, 7.64], "Al41": [3.17, 6.18, 6.34], "Al43": [4.68, 3.14, 8.37], "Al44": [2.89, 1.4, 3.84], "O45": [5.75, 4.67, 2.98], "O46": [2.28, 10.01, 4.4], "O47": [4.56, 1.53, 3.21], "O48": [7.61, 4.67, 5.37], "O49": [7.6, 6.35, 1.85], "O50": [9.97, 3.91, 4.99], "O51": [4.66, 10.09, 8.8], "O53": [3.2, 9.25, 2.18], "O54": [8.1, 2.04, 3.48], "O55": [3.47, 2.23, 7.56], "O56": [9.85, 0.64, 9.26], "O57": [4.77, 5.57, 5.64], "O58": [9.09, 9.15, 0.51], "O67": [8.11, 2.11, 6.24], "O68": [3.51, 9.52, 6.8], "O69": [8.48, 3.01, 8.81], "O71": [9.54, 5.25, 7.68], "O74": [9.9, 6.3, 1.19], "O75": [8.52, 7.23, 6.33], "O76": [6.8, 5.78, 7.84], "O77": [0.78, 3.1, 8.02], "O79": [5.01, 5.72, 0.35], "O80": [2.23, 4.68, 6.65], "O82": [9.68, 10.0, 7.03], "O84": [9.41, 6.37, 4.09], "O85": [8.53, 4.32, 1.67], "O88": [8.16, 8.73, 2.86], "O90": [5.94, 3.33, 7.12], "O91": [7.61, 9.95, 5.08], "O92": [1.73, 5.68, 9.23], "O94": [2.03, 2.62, 4.85], "O99": [0.38, 8.41, 5.44], "O100": [4.96, 9.24, 4.0], "O101": [2.7, 7.55, 5.2], "O102": [1.61, 0.77, 6.83], "O108": [6.53, 7.14, 4.34], "O109": [6.09, 3.04, 1.28], "O110": [3.9, 6.69, 3.08], "B111": [8.78, 5.67, 1.57]}}, {"charge": "+1", "unpaired_electrons": 0, "carriers": "on or beside the defect", "lowest_of_the_charges_tried_at_fermi_levels": "unknown, as one charge has no reliable energy", "formation_energy_in_r2scan_ev": -0.53, "correction_included_in_hse06_ev": 0.27, "bonds_of_the_added_B": "O at 1.35, O at 1.42, Al at 2.13 Å", "other_minima": [{"uncorrected_energy_over_this_in_hse06_ev": 1.25, "unpaired_electrons": 0, "carriers": "some trapped elsewhere in the film"}], "unpaired_electrons_tried_in_either_method": [0, 2], "starts": {"HSE06": 2, "r²SCAN": 33}, "largest_force_ev_per_angstrom": 0.022, "relaxed_positions_of_atoms_that_moved_over_0.15_angstrom": {"Al1": [9.85, 8.22, 7.1], "Al3": [8.98, 5.69, 5.81], "Al4": [0.98, 4.87, 7.88], "Al5": [5.59, 5.91, 3.81], "Al6": [1.87, 2.49, 6.66], "Al8": [-0.04, 8.15, 1.15], "Al9": [9.93, 3.32, 0.95], "Al10": [8.51, 3.07, 4.89], "Al12": [8.04, 6.97, 3.17], "Al20": [0.98, 3.86, 4.03], "Al21": [6.95, 4.78, 1.15], "Al23": [0.64, 7.06, 4.22], "Al24": [3.19, 0.49, 7.85], "Al25": [2.04, 9.09, 5.9], "Al27": [2.8, 9.7, 0.31], "Al32": [8.48, 4.85, 8.86], "Al34": [5.97, 4.45, 5.86], "Al35": [7.48, 2.02, 1.9], "Al38": [0.78, 5.59, 0.07], "Al40": [7.27, 7.49, 7.73], "Al43": [4.65, 3.14, 8.33], "Al44": [2.82, 1.36, 3.84], "O45": [5.53, 4.1, 4.13], "O46": [2.04, 10.12, 4.46], "O49": [6.75, 5.91, 2.42], "O50": [10.06, 3.86, 5.01], "O51": [4.63, 10.1, 8.82], "O54": [8.2, 2.0, 3.51], "O55": [3.41, 2.24, 7.53], "O57": [4.85, 5.79, 5.76], "O65": [0.62, 7.51, 10.57], "O67": [8.12, 2.05, 6.22], "O68": [3.49, 9.57, 6.78], "O69": [8.45, 3.09, 8.64], "O71": [9.74, 5.4, 7.51], "O74": [9.1, 6.83, 1.59], "O75": [8.5, 7.31, 6.42], "O77": [0.81, 3.1, 7.97], "O79": [4.97, 5.72, 0.18], "O82": [9.71, 9.98, 7.0], "O84": [9.42, 6.35, 4.19], "O85": [8.73, 4.48, 1.65], "O86": [2.37, 5.46, 0.88], "O87": [8.77, 1.94, 0.76], "O88": [8.04, 8.7, 2.84], "O90": [5.86, 3.21, 7.03], "O93": [0.9, 8.5, 8.21], "O94": [2.07, 2.64, 4.87], "O97": [2.15, 1.22, 2.23], "O98": [10.0, 4.39, 9.98], "O99": [0.56, 8.03, 5.74], "O101": [2.86, 7.6, 5.09], "O102": [1.56, 0.73, 6.89], "O108": [6.76, 7.06, 4.47], "O109": [6.22, 3.21, 1.66], "B111": [9.58, 5.58, 1.36]}}]}